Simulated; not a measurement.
{"formula": "La2Ni4CuP3", "space_group": "P-4m2", "property": "orbital make-up of the electronic states", "method": {"name": "r²SCAN, with Löwdin's projections of the states", "program": "our DFT code", "known_error": "In our tests on 61 crystals, our DFT code and VASP agreed within 0.05 eV on a centre and 1 point on a share nine times in ten, but another choice of orbitals often changes a share by 10 to 60% of itself, and typically moves a centre by 0.1 eV, or by 0.3 for an early metal's d and 0.7 for a metal's p."}, "notes": ["Our DFT code projects the states on free atoms' orbitals, made orthogonal by Löwdin's method, and our own script averages over energy, so counts and shares are approximate.", "A shell's centre is the mean energy of the middle 80% of its filled states, over all its element's atoms, and its marks are the means around their 10% and 90% points. Its count includes its share of the bonds, so a formally empty shell has one too.", "Energies are from the Fermi level, and states are counted down to −12 eV, or −17 for La 5d and P 3p. A shell may have gaps between its marks, so its centre is a mean and needn't be a level. Weight in a distant band can pull a mark far out, and the centre too.", "Densities of states are of both spins, and are converged to about 5%, except beside narrow peaks and in dips. Those at the Fermi level are averaged over about 0.1 eV, so beside a steep edge they take in its tail.", "The rest of the states lies in shells that aren't named, such as most elements' outer s, or in no orbital, as between the atoms. Most metals' empty p shells aren't projected on, so their neighbours' counts and shares take in part of that weight.", "The d shell of La is wide enough to take in part of the neighbours' states, so its weight in the filled states and at the Fermi level can be too high.", "The f shell of La is empty in the free atom, so its count is mixed in from other states, and its weight in the filled states and at the Fermi level depends much on the projection."], "values": {"filled_shells": {"La 5d": {"electrons_per_atom": 2.4, "centre_eV": null, "lower_mark_eV": null, "upper_mark_eV": -0.5}, "La 4f": {"electrons_per_atom": 0.2, "centre_eV": -2.2, "lower_mark_eV": -5.5, "upper_mark_eV": -0.3}, "Ni 3d": {"electrons_per_atom": 8.9, "centre_eV": -2.04, "lower_mark_eV": -4.0, "upper_mark_eV": -0.8}, "Cu 3d": {"electrons_per_atom": 9.7, "centre_eV": -3.18, "lower_mark_eV": -4.2, "upper_mark_eV": -1.5}, "P 3p": {"electrons_per_atom": 3.8, "centre_eV": -4.2, "lower_mark_eV": -6.1, "upper_mark_eV": -1.2}}, "states_at_the_fermi_level_per_eV_per_atom": 0.48, "mean_states_per_eV_per_atom_in_ranges_from_the_fermi_level": {"−1.5 to 0 eV": 0.96, "−0.3 to 0 eV": 0.65, "0 to 0.3 eV": 0.4, "0 to 1.5 eV": 0.36}, "shares_at_the_fermi_level_percent": {"Ni 3d": 49, "La 5d": 19, "P 3p": 19, "La 4f": 3, "Cu 3d": 2, "the rest": 9}, "states_at_the_fermi_level_per_eV_per_atom_of_its_element": {"La 5d": 0.45, "La 4f": 0.076, "Ni 3d": 0.58, "Cu 3d": 0.1, "P 3p": 0.3}}, "structure": {"cell": {"a": 4.057, "c": 9.333}, "sites": [["La", "2g", 0, 0.5, 0.2481], ["Ni", "1a", 0, 0, 0], ["Ni", "1b", 0.5, 0.5, 0], ["Ni", "2g", 0, 0.5, 0.6226], ["Cu", "1c", 0.5, 0.5, 0.5], ["P", "1d", 0, 0, 0.5], ["P", "2g", 0, 0.5, 0.8726]], "relaxed_in": "r²SCAN", "starting_structure": "a calculated one from the Alexandria database"}, "ground_state": {"method": "r²SCAN", "program": "our DFT code", "energy_above_hull_meV_per_atom": 51, "magnetic_order": "none"}, "notes_on_the_results": {"notes": ["Part of La 5d lies far down, among the s bands, which pull its lower mark down to −9.1 eV, and can pull its centre too, which comes out at −3.21 eV, so neither is given as a value.", "Within 1.5 eV of the Fermi level the density of states, per eV and atom and averaged over about 0.1 eV, is highest (1.80) at the lower end of that range. Within 1.5 eV of the Fermi level it is lowest (0.21) at +1.40 eV."]}, "run_times": {"this_property": ["Our DFT code, r²SCAN single point with density of states (10 atoms, 324 k-points, 1,792-point k-mesh for the density of states): 32 s on 16 vCPUs (AMD EPYC)."]}}